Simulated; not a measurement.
{"formula": "CaCuPtO4", "space_group": "Imma", "property": "magnetic ground state among collinear orders", "method": {"name": "r²SCAN+U (U = 3 eV on Cu)", "program": "dft", "known_error": "It can choose the wrong order, or give one to a crystal that really has none, and on three antiferromagnets of divalent Cu in our tests, r²SCAN with a U made the strongest coupling 1.3 to 1.9 times the measured one. Its competing phases and elements may have used any of our builds. Put on one zero, their energies agreed within 0.13 meV per atom in nine of ten, but about one magnetic run in fifty ended in another state."}, "notes": ["The moments are spins alone, and a site's is that within a sphere whose radius is about 0.4 of its atom's shortest bond.", "A label such as O1 counts that element's sites, in the structure's order.", "The values with spin–orbit coupling rest on a further run, with no atom moved and the spins started along c. All the others leave it out.", "In our tests on ten oxides and oxychlorides of divalent Cu, the gap in r²SCAN with a U missed measured ones by 0.4 eV on average, and was from 1.0 too narrow to 0.4 too wide.", "Where Cu is beyond divalent, the gap and the moments can be false: r²SCAN with a U gave both to LaCuO₃, whose films are paramagnetic metals (Wang et al., arXiv:2504.07369, 2025)."], "caution": "Some of these results are doubtful; see the notes after them.", "structure": {"cell": {"a": 5.949, "b": 6.248, "c": 9.541}, "sites": [["Ca", "4e", 0, 0.25, 0.6545], ["Cu", "4c", 0.25, 0.25, 0.25], ["Pt", "4a", 0, 0, 0], ["O", "8h", 0, 0.0407, 0.2111], ["O", "8i", 0.215, 0.25, 0.9914]], "relaxed_in": "r²SCAN+U (U = 3 eV on Cu)", "starting_structure": "a calculated one from the Alexandria database"}, "values": {"magnetic_order": "antiferromagnetic", "kind_of_order_is_decided_in_this_method": true, "net_moment_μB_per_formula_unit": 0.0, "site_moments_μB": {"Cu": [0.67, -0.67], "O1": [0.15, -0.15, 0.0]}, "with_spin_orbit": {"sizes_of_spin_moments_μB": {"Cu": 0.67}}, "without_it_on_the_same_k_points": {"sizes_of_spin_moments_μB": {"Cu": 0.67}}, "list_of_orders": [{"order": "the ground state's order (spins opposed in half of the Cu–Cu pairs at 2.97 Å, half at 5.70 Å and all at 6.25 Å)", "energy_meV_per_magnetic_atom": -1.0}, {"order": "spins opposed in half of the Cu–Cu pairs at 2.97 Å, none at 5.70 Å and none at 6.25 Å", "energy_meV_per_magnetic_atom": -1.0}, {"order": "spins opposed in half of the Cu–Cu pairs at 2.97 Å, half at 5.70 Å and none at 6.25 Å", "energy_meV_per_magnetic_atom": -1.0}, {"order": "parallel spins", "energy_meV_per_magnetic_atom": 0}, {"order": "spins opposed in all of the Cu–Cu pairs at 2.97 Å, half at 5.70 Å and all at 6.25 Å", "energy_meV_per_magnetic_atom": 7.3}]}, "ground_state": {"method": "r²SCAN+U", "program": "dft", "energy_above_hull_meV_per_atom": 75}, "notes_on_the_results": {"notes": ["By their coarse meshes of k-points, the list's energies can be several meV off.", "Spins are opposed in half of the Cu–Cu pairs at 2.97 Å. The spins form (110) layers 2.2 Å apart, two up and two down.", "This is the lowest state found from ten collinear starts. The list's distances and energies, per Cu, are from rougher runs with fewer k-points, on the structure relaxed from parallel spins. With the full k-points, and relaxed only where that promised a gain, this state lies 1.1 meV per Cu below parallel spins. Relaxing this order promised next to no gain, so its structure is the one to which the parallel start relaxed. The list leaves out further states, from 0.0 up.", "The electrons with a U may settle in several states, and this is the lowest that a search found in this cell."]}}